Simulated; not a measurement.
{"formula": "Cs4CaF5", "space_group": "I4/m", "property": "electric field gradients and quadrupole couplings", "method": {"name": "r²SCAN", "program": "dft", "known_error": "In our tests on 74 crystals, 83 quadrupole couplings of various elements lay typically 10% from the measured ones, and within 25% four times in five, though small ones can be far off."}, "notes": ["The gradients are for atoms at rest. Vzz is the tensor's principal value of largest size. A coupling is the size of eQVzz/h, for the isotope's tabulated quadrupole moment Q (Stone, IAEA, INDC(NDS)-0833, 2021). A site's number counts its element's sites in the structure's order."], "caution": "Some of these results are doubtful; see the notes after them.", "structure": {"cell": {"a": 11.346, "c": 4.499}, "sites": [["Cs", "8h", 0.2435, 0.4086, 0], ["Ca", "2a", 0, 0, 0], ["F", "2b", 0, 0, 0.5], ["F", "8h", 0.0953, 0.1756, 0]], "relaxed_in": "r²SCAN", "starting_structure": "a calculated one from the Alexandria database"}, "values": {"sites": {"Cs": {"Vzz_1e21_V_per_m2": -6.05, "asymmetry": 0.44, "isotope": "133Cs", "quadrupole_coupling_size_MHz": 0.501, "highest_NQR_line_MHz": 0.105}, "Ca": {"Vzz_1e21_V_per_m2": 0.38, "asymmetry": 0.0, "Vzz_axis": "along c (towards a neighbouring F)", "isotope": "43Ca", "quadrupole_coupling_size_MHz": 0.375, "highest_NQR_line_MHz": 0.08}, "F1": {"Vzz_1e21_V_per_m2": 0.98, "asymmetry": 0.0}, "F2": {"Vzz_1e21_V_per_m2": 0.4, "asymmetry": 0.85}}}, "ground_state": {"method": "r²SCAN", "program": "dft", "energy_above_hull_meV_per_atom": 42, "magnetic_order": "none"}, "notes_on_the_results": {"notes": ["At Cs, F1 and F2, a coarser mesh of k-points may change the gradient by up to a quarter, or by 0.04 × 10²¹ V/m² where it is small.", "Where the asymmetry is near 1, Vzz's sign and axis say little."]}, "run_times": {"this_property": ["r²SCAN single point with electric field gradients, 2 runs (10 atoms): 16 s (648 k-points) and 29 s (1,440 k-points) on 16 vCPUs (Intel Xeon)."]}}